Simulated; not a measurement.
{"formula": "Y3Sc2Al3O12", "space_group": "Ia-3d", "property": "relaxed structure and ground state", "method": {"name": "HSE06", "program": "VASP 6.6.1", "in_general": "The crystal is relaxed with density functional theory in VASP, a plane-wave PAW code, using HSE06, a hybrid functional with a quarter of exact exchange at short range, with spin. DFT starts from a learned potential's guess (PET-MAD or PET-OMat) where that lies near the starting structure, and from the starting structure too where the guess goes far. A few collinear magnetic orders are tried wherever a moment survives, and the relaxation keeps the starting symmetry unless such an order lowers it. All this is at 0 K, for perfectly ordered crystals, without zero-point energy, spin–orbit coupling, a Hubbard U or long-range dispersion forces. VASP gives the energies, forces and stresses, and our own optimiser moves the atoms and the cell, with the stress corrected for the finite cutoff."}, "structure": {"cell": {"a": 12.316}, "sites": [["Y", "24c", 0.125, 0, 0.25], ["Sc", "16a", 0, 0, 0], ["Al", "24d", 0.375, 0, 0.25], ["O", "96h", 0.0311, 0.0565, 0.6568]], "relaxed_in": "HSE06", "starting_structure": "a calculated one from the Materials Project", "before_relaxation": {"space_group": "Ia-3d", "cell": {"a": 12.447}, "sites": [["Y", "24c", 0.125, 0, 0.25], ["Sc", "16a", 0, 0, 0], ["Al", "24d", 0.375, 0, 0.25], ["O", "96h", 0.0313, 0.0565, 0.6568]]}}, "values": {"volume_Å3_per_atom": 11.67, "density_g_per_cm3": 4.48, "formation_energy_eV_per_atom": -3.562, "magnetic_order": "none"}, "notes_on_the_results": {"notes": ["Relaxed Y₃Sc₂Al₃O₁₂: space group Ia-3d, 80 atoms in the primitive cell, 11.67 Å³ per atom, 4.48 g/cm³", "Neighbours: Y has 8 O (4 at 2.34 and 4 at 2.45 Å). Sc has 6 O at 2.09 Å [ScO₆ octahedron, angles 86 to 94°]. Al has 4 O at 1.77 Å [AlO₄ tetrahedron, angles 99 to 115°]. O has 1 Al at 1.77 Å, 1 Sc at 2.09 Å (Al–O–Sc 126°) and 2 Y at 2.34 and 2.45 Å. The shortest Y–Al distance is 3.08 Å, Y–Sc 3.44 Å, Sc–Al 3.44 Å, Y–Y 3.77 Å and Al–Al 3.77 Å.", "Formation energy: −3.562 eV per atom, from hcp Y (space group P6_3/mmc, ferromagnetic in the lowest state that our search found in HSE06, unlike the real metal; the moments lower it by about 50 meV per atom), hcp Sc (space group P6_3/mmc, ferromagnetic in the lowest state that our search found in HSE06, unlike the real metal; the moments lower it by about 60 meV per atom), fcc Al (space group Fm-3m) and O₂ molecules.", "Magnetism: no moments.", "r²SCAN had relaxed the crystal to 11.72 Å³ per atom.", "Band gap (HSE06): no result, since the search for the band edges couldn't be completed."]}, "run_times": {"this_calculation": ["The learned potential PET-MAD, first guess at the structure, which DFT may not use (80 atoms): 20 s on 4 vCPUs (AMD EPYC).", "VASP, r²SCAN single point, 4 runs (80 atoms): from 7.6 min (1 k-point) to 26 min (2×2×2 k-mesh, spin-polarised, light settings) on 16 vCPUs (AMD EPYC), summing to 76 min.", "The learned potential PET-OMat, finite-difference Hessian to precondition DFT's relaxation, 2 runs (80 atoms): 9 to 17 s each on 4 vCPUs.", "VASP, r²SCAN relaxation (80 atoms, 2×2×2 k-mesh, 2 steps): 21 min on 16 vCPUs (AMD EPYC).", "VASP, HSE06 relaxation (80 atoms, 1 k-point, 3 steps): 46 min on 32 vCPUs (AMD EPYC).", "VASP, r²SCAN single point with band energies (80 atoms, 3×3×3 k-mesh, bands at 10 k-points): 51 min on 16 vCPUs (AMD EPYC).", "Together these used 64 vCPU-hours."]}}